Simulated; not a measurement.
{"formula": "RbCeHgTe3", "space_group": "Cmcm", "property": "orbital make-up of the electronic states", "method": {"name": "r²SCAN+rVV10, with Löwdin's projections of the states", "program": "our DFT code", "known_error": "In our tests on 61 crystals, our DFT code and VASP agreed within 0.05 eV on a centre and 1 point on a share nine times in ten, but another choice of orbitals often changes a share by 10 to 60% of itself, and typically moves a centre by 0.1 eV, or by 0.3 for an early metal's d and 0.7 for a metal's p."}, "notes": ["Our DFT code projects the states on free atoms' orbitals, made orthogonal by Löwdin's method, and our own script averages over energy, so counts and shares are approximate.", "A shell's centre is the mean energy of the middle 80% of its filled states, over all its element's atoms, and its marks are the means around their 10% and 90% points. Its count includes its share of the bonds, so a formally empty shell has one too.", "Energies are from the valence-band top, and states are counted down to −12 eV, or −17 for Rb 4p, Ce 5d, Hg 5d, Te 5s and Te 5p. A shell may have gaps between its marks, so its centre is a mean and needn't be a level. Weight in a distant band can pull a mark far out, and the centre too.", "The shares of the highest filled and the lowest empty state are means over any states that are degenerate with them. Those within 0.3 eV can differ, since a flatter band nearby can outweigh that state.", "The rest of the states lies in shells that aren't named, such as most elements' outer s, or in no orbital, as between the atoms. At the lowest empty state it is so large that the named shells are a poor description. Most metals' empty p shells aren't projected on, so their neighbours' counts and shares take in part of that weight.", "The d shell of Ce is wide enough to take in part of the neighbours' states, so its weight in the filled states can be too high.", "The remaining notes are on the crystal's structure and ground state.", "r²SCAN leaves the 4f electron of trivalent Ce at the Fermi level, which can make an insulator a metal. A partly filled 4f shell has several states in r²SCAN, and a calculation can end in one that is up to 0.1 eV per atom above the lowest.", "Beside the open 4f shell of trivalent Ce, Eu or Yb, the gap in r²SCAN+rVV10 usually opens at the 4f levels, and was 4 to 8 times too narrow in our tests on five oxides.", "r²SCAN+rVV10 can choose the wrong magnetic order, or give one to a crystal that really has none."], "values": {"filled_shells": {"Rb 4p": {"electrons_per_atom": 6.0, "centre_eV": -11.64, "lower_mark_eV": -11.8, "upper_mark_eV": -11.2}, "Ce 5d": {"electrons_per_atom": 1.9, "centre_eV": null, "lower_mark_eV": null, "upper_mark_eV": -1.6}, "Ce 4f": {"electrons_per_atom": 1.3, "centre_eV": -0.15, "lower_mark_eV": -1.4, "upper_mark_eV": 0.0}, "Hg 5d": {"electrons_per_atom": 9.9, "centre_eV": -7.46, "lower_mark_eV": -7.7, "upper_mark_eV": -7.1}, "Te 5s": {"electrons_per_atom": 1.8, "centre_eV": -10.94, "lower_mark_eV": -11.7, "upper_mark_eV": -8.5}, "Te 5p": {"electrons_per_atom": 4.7, "centre_eV": -2.17, "lower_mark_eV": -4.1, "upper_mark_eV": -1.2}}, "shares_within_0.3_eV_of_the_valence_band_top_percent": {"Ce 4f": 99}, "shares_within_0.3_eV_of_the_conduction_band_bottom_percent": {"Ce 4f": 85, "Te 5p": 5, "Ce 5d": 3, "Te 5s": 1, "the rest": 6}, "shares_of_the_highest_filled_state_percent": {"Ce 4f": 99}, "shares_of_the_lowest_empty_state_percent": {"Te 5p": 29, "Te 5s": 11, "Ce 5d": 8, "the rest": 52}}, "structure": {"cell": {"a": 4.592, "b": 15.905, "c": 11.989}, "sites": [["Rb", "4c", 0, 0.2479, 0.25], ["Ce", "4a", 0, 0, 0], ["Hg", "4c", 0, 0.5405, 0.25], ["Te", "4c", 0, 0.9271, 0.25], ["Te", "8f", 0, 0.3646, 0.5532]], "relaxed_in": "r²SCAN+rVV10", "starting_structure": "a calculated one from the Open Quantum Materials Database"}, "ground_state": {"method": "r²SCAN+rVV10", "program": "our DFT code", "energy_above_hull_meV_per_atom": 0, "magnetic_order": "antiferromagnetic"}, "notes_on_the_results": {"notes": ["Part of Ce 5d lies far down, among the s bands, which pull its lower mark down to −9.7 eV, and can pull its centre too, which comes out at −3.10 eV, so neither is given as a value.", "The highest energy at which Rb 4p holds most of the states is −11.42 eV, with no empty range between that and the next filled states.", "These states are calculated without spin–orbit coupling, which would split Ce 4f, Hg 5d, Rb 4p and Te 5p."]}, "run_times": {"this_property": ["Our DFT code, r²SCAN+rVV10 single point with density of states (24 atoms, 48 k-points, 245-point k-mesh for the density of states, spin-polarised): 7.5 min on 16 vCPUs (AMD EPYC)."]}}